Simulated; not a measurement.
{"formula": "Ba2AgF8", "space_group": "Immm", "property": "band gap and magnetic moments under pressure", "method": {"name": "r²SCAN, from cells of slightly less and more volume with the shape and atoms relaxed, at 0 K", "program": "dft", "known_error": "In our tests of r²SCAN on nine mostly stiff crystals without moments, the gap's dE/d ln V was on average 1.0 eV from the measured one and its dE/dP 7 meV per GPa, though a soft crystal's error per GPa can be many times that, and those tests say nothing of a magnet's slopes."}, "notes": ["The remaining notes are on the crystal's structure and ground state.", "Where the moments lie on non-metals, the gap in r²SCAN can be far narrower than a hybrid functional's.", "r²SCAN can choose the wrong magnetic order, or give one to a crystal that really has none."], "caution": "Some of these results are doubtful; see the notes after them.", "structure": {"cell": {"a": 4.692, "b": 5.313, "c": 13.539}, "sites": [["Ag", "2a", 0, 0, 0], ["Ba", "4i", 0, 0, 0.3189], ["F", "4h", 0, 0.1891, 0.5], ["F", "4j", 0.5, 0, 0.2204], ["F", "8l", 0, 0.2412, 0.1072]], "relaxed_in": "r²SCAN", "starting_structure": "a calculated one from the Alexandria database"}, "values": {"gap_slope_with_pressure_meV_per_GPa": null, "gap_slope_with_log_volume_eV": null, "least_direct_gap_slope_with_log_volume_eV": 1.33, "log_moment_slope_with_log_volume": 0.1, "hydrostatic_bulk_modulus_GPa": 46.8}, "ground_state": {"method": "r²SCAN", "program": "dft", "energy_above_hull_meV_per_atom": 40, "band_gap_eV": 1.46, "magnetic_order": "antiferromagnetic"}, "notes_on_the_results": {"notes": ["With 2% less and more volume (steps of 0.02 in ln V), and the shape and atoms relaxed, in the same magnetic order, the pressure changes by +1.00 and −0.88 GPa, which is a bulk modulus of 46.8 GPa. Each 1% of volume changes a by 0.24%, b by 0.14% and c by 0.62%.", "The r²SCAN gap changes by −66 meV when squeezed and by +25 meV when stretched. Those make no single slope, as the top of the valence bands moves to another k-point when squeezed. The squeezed side alone gives a dE/d ln V of 3.32 eV and the stretched side 1.25, and neither counts as a result.", "The least direct gap changes by −29 meV when squeezed and by +25 meV when stretched, so its dE/d ln V is 1.33 eV and its dE/dP is −28.4 meV per GPa.", "The integral of the spin density's size, which is 0.10 μB per atom, changes by −0.20% when squeezed and by +0.18% when stretched, so d ln m/d ln V is 0.10.", "The remaining notes are on the crystal's structure and ground state.", "Started from a learned potential's guess instead, DFT relaxes the crystal into another form, with space group C2/m and 15.28 Å³ per atom, which is 29 meV per atom lower, and which the energy above the hull doesn't count."]}, "run_times": {"this_property": ["r²SCAN relaxation in a fixed cell, 9 runs (22 atoms, 135 k-points, spin-polarised): from 27 s (1 step) to 49 s (4 steps) on 16 vCPUs (AMD EPYC), summing to 6.1 min.", "r²SCAN single point with band energies, 3 runs (22 atoms, 135 k-points, spin-polarised): from 32 s (bands at 44 k-points) to 40 s (bands at 43 k-points) on 16 vCPUs (AMD EPYC), summing to 1.8 min.", "Together these used 2.1 vCPU-hours."]}}